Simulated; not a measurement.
{"formula": "La2Ni2Ga", "space_group": "Cmmm", "property": "optical response and colour of a metal", "method": {"name": "r²SCAN", "program": "dft", "known_error": "In our tests on 21 metals, its reflectance near 633 nm missed the measured one by 4 percentage points in the median, but by 19 to 28 in copper, TiN and AuAl₂, and in an earlier test by 38 in VN."}, "notes": ["The spectrum is that of independent particles, without local fields or spin–orbit coupling. The free electrons' damping isn't calculated, but taken as 0.1 eV. The transitions between bands are smeared by 0.1 eV, and their lifetimes, which would smooth peaks and dips, are left out.", "A reflectance is a flat surface's at normal incidence, and the colour is that of its mirror reflection in daylight. They and ε are means over polarisations. The film is free-standing and has that mean ε, and the sunlight is AM1.5G. The sphere is far smaller than the wavelength, and a value for a range is a mean over photon energy.", "r²SCAN misplaces the f levels of La, so the transitions from or to them are unreliable.", "The lowest plasmon is taken as the first energy at which ε₁ rises through zero with an ε₂ under 2, or under 5 if that zero is sharp. The strongest peak of energy loss can lie far higher. Over 8 eV ε₁ often grazes zero, so the plasmon can be many eV wide, and another zero could have counted. Its energy hasn't been tested against measurement."], "caution": "The crystal's structure or ground state is in some doubt; see the notes after the results.", "structure": {"cell": {"a": 3.951, "b": 13.929, "c": 3.907}, "sites": [["La", "4i", 0, 0.1292, 0], ["Ni", "4j", 0, 0.3032, 0.5], ["Ga", "2c", 0.5, 0, 0.5]], "relaxed_in": "r²SCAN", "starting_structure": "a calculated one from the Alexandria database"}, "values": {"unscreened_plasma_energy_of_free_electrons_eV": 3.95, "least_unscreened_plasma_energy_over_polarisations_eV": 2.76, "polarisation_of_plasmon_and_onset": "along a", "lowest_plasmon_eV": 12.15, "interband_onset_eV": null, "reflectance_percent": {"450 nm": 54, "550 nm": 59, "633 nm": 58, "650 nm": 57}, "permittivity_at_633_nm": {"ε1": -3.0, "ε2": 22}, "interband_ε2": {"0.5 eV": 83, "0.75 eV": 41, "1 eV": 42, "1.25 eV": 30, "1.5 eV": 25, "2 eV": 22, "3 eV": 12, "5 eV": 7.0}, "plasmonic_quality_−ε1/ε2_at_633_nm": 0.13, "colour_CIELAB": {"L*": 81, "a*": -2, "b*": 3, "C*": 4}, "sunlight_absorbed_by_an_opaque_piece_percent": 39, "daylight_through_a_10_nm_film_percent": 22, "width_of_hyperbolic_range_eV": 0.0, "absorption_of_a_small_sphere_in_water_um2_per_um3": {"400 to 700 nm": 16, "700 to 1350 nm": 5.0}, "mean_interband_ε2_from_800_to_2500_nm": 40}, "ground_state": {"method": "r²SCAN", "program": "dft", "energy_above_hull_meV_per_atom": 41, "magnetic_order": "none"}, "notes_on_the_results": {"notes": ["The free electrons' plasma energy is 3.95 eV (4.7 along a, 2.8 along b and 4.2 along c). The plasmon is given for light polarised along a, where the crystal conducts best. With the transitions between bands, the lowest plasmon lies at 12.15 eV, where that polarisation's ε₁ rises through zero and ε₂, with the free electrons' part, is 0.72.", "Up to 8 eV, the mean ε₂ of the transitions between bands has a local peak of 93 at 0.4 eV. For light polarised along a, the ε₂ of the transitions between bands is already over 1 at 0.3 eV, the lowest energy that is looked at, so no onset is given. A clear window, in which it stays under 1 just above the plasmon, is looked for only where the plasmon lies under 5 eV.", "At 633 nm, by axis, ε is −5.3 + 22i along a, 0.48 + 18i along b and −4.1 + 27i along c. Depending on the polarisation, it reflects 60% along a, 51% along b and 61% along c, a contrast of 10 points.", "The absorption of a small sphere of it in water has no strong, clear peak between 0.5 and 5 eV, but rises to 77 μm² per μm³ by 5 eV. The sphere's plasmon needs ε₁ near −3.5 and a small ε₂.", "From 1.26 eV to 1.65 eV, ε₁ is negative for one polarisation and positive for another, and that is the widest of several such stretches. But to count as hyperbolic it has to be larger in size than ε₂ in both, and no such range is 0.05 eV wide. Within that stretch it comes nearest at 1.36 eV, where ε is −11 + 30i along a, −6.9 + 29i along b and 2.2 + 28i along c.", "The remaining notes are on the crystal's structure and ground state.", "Another structure of this formula, one from Alexandria in space group C2/c, lies 29 meV per atom below the crystal."]}, "run_times": {"this_property": ["r²SCAN single point with independent-particle optics (5 atoms, 576 k-points, 288-point k-mesh for the optics, 103 bands, k·p interpolation between the k-points): 1.8 min on 4 vCPUs (Intel Xeon)."]}}